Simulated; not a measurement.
{"material": "amorphous Ti₀.₉Y₀.₁O₁.₉₅ on 4H-SiC", "family": "amorphous insulators on GaN and silicon carbide", "design": {"channel": "4H-SiC", "host": "Ti", "guest": "Y", "share": 0.1, "nitrogen": 0}, "what": "one cell of amorphous Ti₀.₉Y₀.₁O₁.₉₅", "formula": "Ti32Y4O70", "method": "Quenched from the melt with the learned potential PET-MAD, which also gave the vibrations, and relaxed with its cell in r²SCAN (our DFT code). The gap with vibrations is from one snapshot, so its difference from the gap at rest is noisy. A gap is at Γ. It passes over one filled level for every 20 anions, and up to as many empty ones that are spread over fewer than ten atoms. The number of empty levels that are passed over is 1 in r²SCAN, 1 in HSE06, and in dielectric-dependent PBE0 1 at rest and 3 in the snapshot. So those four gaps may not all end on the same level. With 1 empty level passed over in each, and the same filled ones, the gaps would be 3.48, 4.67, 5.20 and 4.64 eV. Our DFT code is version 0.2.0, and VASP is version 6.6.1, in our patched build r10. PET-MAD gives forces in two ways, as the gradient of its energy and by a quicker direct prediction, which needn't agree with it. This cell was quenched with the gradient, and the glasses in the method's own check against measurements with the direct forces. The optical permittivity is from r²SCAN in VASP.", "check_against_measurements": {"summary": "Barriers for holes were compared with 18 photoemission values from three groups, mostly of simple oxides on GaN. A change of insulator within one group's values was 0.63 eV off, against 1.03 eV for predicting no change, but among the metal oxides alone it was hardly better than predicting no change. Barriers for electrons failed the same check (1.6 eV off, no better than no change), and oxynitrides, the interface's own dipole and the other properties are unchecked.", "properties": {"barrier for holes": {"bar": "missed, with an error in a change of 0.63 eV, where 0.5 was allowed and predicting no change gives 1.03", "least_change_taken_as_resolved": "0.65 eV"}}, "failed": {"barrier for electrons": "an error in a change of 1.63 eV, against a bar of 0.50 and 1.60 for predicting no change"}}, "known_limit": "Against 12 measured cases on GaN and SiC, ten of this method's conduction edges were within about 0.8 eV, as often high as low. MgO's was about 3 eV too low, and that of an oxide of Al and Ti 1.5 eV too high. So a change in the barrier for electrons between insulators was no better than predicting none.", "caveats": ["By our own rule, a cell is partly crystallised if its cations' strongest Bragg peak is over half a perfect crystal's. Glassy ones have 0.15 to 0.4 of it, and some lie between.", "The hybrid's gaps of these glasses can miss those of real films by about 2 eV either way. Silica's is 9.9 eV against a measured 8.9 (Afanas'ev and Stesmans, 2000), and MgO's barriers on GaN are 2.3 eV for holes and 0.1 for electrons, against a measured 1.2 and 2.8 (Supardan and colleagues, 2019)."], "quench_ps": 13.8, "partly_crystallised": false, "density_g_cm3": 3.426, "optical_permittivity_zz": 4.422, "gap_ev": {"r2scan": 3.476, "hse06": 4.666, "dielectric_dependent_pbe0": 5.204, "dielectric_dependent_pbe0_with_vibrations": 4.759}, "cations": {"Ti": {"anions_around": 5.0, "median_bond_angstrom": 1.914}, "Y": {"anions_around": 7.75, "median_bond_angstrom": 2.339}}, "largest_force_left_ev_angstrom": 0.028, "structure_from_learned_potential": {"lattice_angstrom": [[11.349, 0.0, 0.0], [0.0, 11.349, 0.0], [0.0, 0.0, 11.349]], "sites_fractional": [["O", 0.0062, 0.3372, 0.2033], ["Ti", 0.9305, 0.4804, 0.6022], ["Ti", 0.7575, 0.4168, 0.4295], ["Y", 0.6607, 0.8581, 0.8907], ["Ti", 0.7017, 0.1478, 0.9906], ["Ti", 0.5307, 0.7291, 0.1874], ["O", 0.4877, 0.1749, 0.3435], ["O", 0.3856, 0.34, 0.1666], ["O", 0.9477, 0.8475, 0.3578], ["O", 0.4672, 0.4485, 0.9552], ["O", 0.9751, 0.0956, 0.2165], ["O", 0.3688, 0.8998, 0.5483], ["O", 0.1493, 0.5206, 0.8249], ["Ti", 0.1353, 0.5664, 0.0138], ["O", 0.0048, 0.983, 0.9011], ["Ti", 0.8047, 0.1706, 0.5353], ["Ti", 0.5656, 0.0753, 0.7296], ["Ti", 0.1868, 0.6299, 0.4625], ["Ti", 0.503, 0.2379, 0.488], ["Ti", 0.464, 0.4443, 0.7976], ["O", 0.9781, 0.552, 0.9854], ["O", 0.9594, 0.8937, 0.1135], ["O", 0.6159, 0.4246, 0.7458], ["O", 0.6754, 0.7125, 0.7467], ["O", 0.3441, 0.3439, 0.7578], ["Ti", 0.6309, 0.6734, 0.4119], ["Ti", 0.9491, 0.0488, 0.0566], ["O", 0.6312, 0.8097, 0.0899], ["O", 0.5618, 0.9216, 0.7023], ["Y", 0.7279, 0.8725, 0.601], ["O", 0.9387, 0.3871, 0.7835], ["O", 0.6922, 0.1139, 0.6488], ["O", 0.2549, 0.6658, 0.611], ["O", 0.6427, 0.5256, 0.4882], ["O", 0.103, 0.1295, 0.0235], ["Ti", 0.9659, 0.8839, 0.7592], ["O", 0.2005, 0.2529, 0.3513], ["Ti", 0.2264, 0.3324, 0.476], ["Ti", 0.843, 0.6171, 0.0321], ["O", 0.7767, 0.9479, 0.2529], ["O", 0.4453, 0.5915, 0.164], ["O", 0.8549, 0.1811, 0.3744], ["O", 0.0595, 0.6761, 0.3676], ["Ti", 0.3025, 0.1909, 0.718], ["Ti", 0.7701, 0.411, 0.8285], ["O", 0.5898, 0.1831, 0.099], ["O", 0.2073, 0.4822, 0.4206], ["O", 0.8676, 0.7023, 0.1758], ["O", 0.7824, 0.9921, 0.0135], ["Ti", 0.1565, 0.0472, 0.8923], ["O", 0.1546, 0.8901, 0.2224], ["O", 0.645, 0.6346, 0.2564], ["O", 0.6572, 0.2843, 0.4873], ["O", 0.3902, 0.3454, 0.4946], ["O", 0.4646, 0.8016, 0.8875], ["O", 0.0448, 0.0296, 0.4464], ["O", 0.3269, 0.1147, 0.1341], ["Ti", 0.038, 0.7801, 0.2238], ["O", 0.7989, 0.0102, 0.4831], ["Ti", 0.902, 0.0104, 0.3506], ["Ti", 0.8822, 0.2554, 0.2234], ["O", 0.214, 0.1822, 0.5794], ["O", 0.7761, 0.3782, 0.2802], ["O", 0.7983, 0.5266, 0.6874], ["Ti", 0.1439, 0.6593, 0.7351], ["O", 0.3563, 0.972, 0.3047], ["O", 0.8106, 0.9155, 0.7701], ["O", 0.0969, 0.3872, 0.6135], ["O", 0.4669, 0.5859, 0.7267], ["O", 0.73, 0.2639, 0.8798], ["O", 0.7493, 0.5006, 0.9535], ["Ti", 0.7944, 0.8521, 0.1319], ["Ti", 0.3732, 0.4864, 0.0774], ["Ti", 0.0947, 0.3681, 0.7698], ["O", 0.7659, 0.7456, 0.4534], ["O", 0.8608, 0.3434, 0.5376], ["O", 0.8461, 0.1934, 0.0696], ["O", 0.2902, 0.7209, 0.3826], ["O", 0.9376, 0.1521, 0.6247], ["O", 0.204, 0.4337, 0.0705], ["O", 0.6005, 0.0608, 0.8867], ["O", 0.2503, 0.7608, 0.811], ["O", 0.3167, 0.0676, 0.8103], ["O", 0.8109, 0.7502, 0.9626], ["Ti", 0.4556, 0.1986, 0.1874], ["Ti", 0.0763, 0.084, 0.585], ["Ti", 0.3786, 0.8521, 0.4042], ["Y", 0.1763, 0.2594, 0.1628], ["O", 0.5234, 0.7927, 0.3413], ["O", 0.0994, 0.9774, 0.7063], ["O", 0.0402, 0.6181, 0.5908], ["O", 0.385, 0.8207, 0.1208], ["O", 0.1486, 0.2166, 0.806], ["O", 0.1133, 0.6727, 0.1286], ["Ti", 0.328, 0.7856, 0.9579], ["Ti", 0.2884, 0.9484, 0.1613], ["O", 0.4572, 0.1626, 0.6345], ["O", 0.0206, 0.7411, 0.8], ["Ti", 0.63, 0.5918, 0.6634], ["O", 0.8754, 0.5453, 0.4628], ["Ti", 0.9321, 0.7225, 0.4708], ["Y", 0.4107, 0.7777, 0.6891], ["O", 0.2381, 0.9314, 0.985], ["O", 0.5587, 0.7175, 0.5589], ["O", 0.9279, 0.8231, 0.5968], ["O", 0.2955, 0.6233, 0.991]]}, "structure_after_r2scan": {"lattice_angstrom": [[11.35, -0.159, 0.21], [-0.159, 11.222, -0.014], [0.21, -0.014, 11.449]], "sites_fractional": [["O", 0.0059, 0.3422, 0.2087], ["Ti", 0.931, 0.4793, 0.6024], ["Ti", 0.7567, 0.4158, 0.4319], ["Y", 0.6642, 0.8575, 0.8902], ["Ti", 0.7024, 0.1497, 0.9939], ["Ti", 0.5279, 0.7267, 0.1917], ["O", 0.485, 0.1783, 0.346], ["O", 0.3803, 0.3406, 0.1757], ["O", 0.9403, 0.8438, 0.3501], ["O", 0.4683, 0.4462, 0.9628], ["O", 0.9717, 0.1009, 0.2116], ["O", 0.3785, 0.9076, 0.5525], ["O", 0.1518, 0.5155, 0.8227], ["Ti", 0.1362, 0.5611, 0.0126], ["O", 0.0164, 0.985, 0.8922], ["Ti", 0.8102, 0.1704, 0.5375], ["Ti", 0.5721, 0.08, 0.7363], ["Ti", 0.1861, 0.6349, 0.464], ["Ti", 0.5014, 0.2371, 0.4917], ["Ti", 0.461, 0.4452, 0.8064], ["O", 0.9795, 0.5463, 0.9817], ["O", 0.9612, 0.896, 0.1103], ["O", 0.6113, 0.4241, 0.7495], ["O", 0.6746, 0.7115, 0.7441], ["O", 0.3472, 0.3397, 0.7627], ["Ti", 0.6254, 0.6715, 0.412], ["Ti", 0.9478, 0.0505, 0.0544], ["O", 0.6328, 0.8024, 0.0884], ["O", 0.5675, 0.9257, 0.7039], ["Y", 0.7278, 0.8648, 0.6005], ["O", 0.9342, 0.3894, 0.7755], ["O", 0.7015, 0.1287, 0.6603], ["O", 0.2548, 0.6739, 0.6106], ["O", 0.6416, 0.5244, 0.4917], ["O", 0.1064, 0.1333, 0.0293], ["Ti", 0.9667, 0.8815, 0.7508], ["O", 0.1954, 0.2551, 0.3616], ["Ti", 0.2298, 0.3375, 0.4821], ["Ti", 0.8461, 0.6189, 0.0237], ["O", 0.7739, 0.948, 0.2491], ["O", 0.4306, 0.5934, 0.173], ["O", 0.8506, 0.18, 0.3714], ["O", 0.0629, 0.6786, 0.3649], ["Ti", 0.3029, 0.1878, 0.7164], ["Ti", 0.7666, 0.4141, 0.8254], ["O", 0.5897, 0.187, 0.1029], ["O", 0.2191, 0.4884, 0.4228], ["O", 0.861, 0.6994, 0.1692], ["O", 0.7849, 0.9923, 0.0122], ["Ti", 0.1646, 0.049, 0.906], ["O", 0.1526, 0.8918, 0.2249], ["O", 0.6333, 0.6276, 0.2584], ["O", 0.656, 0.2826, 0.4893], ["O", 0.3941, 0.3483, 0.5017], ["O", 0.4651, 0.8044, 0.8865], ["O", 0.0432, 0.0314, 0.428], ["O", 0.3262, 0.1155, 0.1366], ["Ti", 0.0367, 0.7798, 0.222], ["O", 0.7964, 0.0084, 0.4848], ["Ti", 0.8969, 0.0111, 0.3465], ["Ti", 0.879, 0.2585, 0.2233], ["O", 0.2212, 0.1785, 0.5789], ["O", 0.7739, 0.3801, 0.2827], ["O", 0.7951, 0.5244, 0.6845], ["Ti", 0.146, 0.6587, 0.7361], ["O", 0.3568, 0.9762, 0.3066], ["O", 0.8128, 0.919, 0.7646], ["O", 0.1023, 0.3827, 0.6119], ["O", 0.4641, 0.5859, 0.7304], ["O", 0.7281, 0.2664, 0.8833], ["O", 0.7465, 0.5067, 0.9485], ["Ti", 0.7939, 0.8496, 0.1291], ["Ti", 0.3688, 0.4844, 0.0826], ["Ti", 0.0911, 0.364, 0.767], ["O", 0.7622, 0.7418, 0.4464], ["O", 0.8635, 0.3423, 0.5338], ["O", 0.8477, 0.1976, 0.0682], ["O", 0.2907, 0.7319, 0.3849], ["O", 0.9455, 0.1515, 0.6162], ["O", 0.2012, 0.4296, 0.0748], ["O", 0.6032, 0.0582, 0.8923], ["O", 0.249, 0.7579, 0.8177], ["O", 0.3117, 0.0643, 0.8115], ["O", 0.8183, 0.7549, 0.9573], ["Ti", 0.4534, 0.2011, 0.1927], ["Ti", 0.0795, 0.0803, 0.5667], ["Ti", 0.3852, 0.8606, 0.4081], ["Y", 0.1734, 0.2569, 0.1748], ["O", 0.5272, 0.7976, 0.342], ["O", 0.0919, 0.9613, 0.6719], ["O", 0.0434, 0.612, 0.5873], ["O", 0.3869, 0.8205, 0.1208], ["O", 0.1464, 0.2156, 0.8046], ["O", 0.1109, 0.6731, 0.1221], ["Ti", 0.329, 0.7843, 0.9617], ["Ti", 0.292, 0.9471, 0.1655], ["O", 0.4625, 0.1607, 0.6409], ["O", 0.0178, 0.7377, 0.7926], ["Ti", 0.6258, 0.5891, 0.6628], ["O", 0.8757, 0.5454, 0.4635], ["Ti", 0.9289, 0.7178, 0.4641], ["Y", 0.4119, 0.7815, 0.6912], ["O", 0.2413, 0.9298, 0.9935], ["O", 0.5567, 0.7176, 0.5608], ["O", 0.9208, 0.8107, 0.5932], ["O", 0.2987, 0.6179, 0.9897]]}, "run_times": ["r²SCAN and HSE06 on the channel's crystal in our DFT code (8 atoms): 8 s on 16 vCPUs (Intel Xeon).", "melt and quench of the insulator on the channel with PET-MAD, 10 runs (286 atoms): 835 to 1,881 s each on 16 vCPUs (AMD EPYC, Intel Xeon).", "r²SCAN relaxation of the stack in our DFT code, 10 runs (382 atoms): 216 to 406 s each on 16 vCPUs (AMD EPYC, Intel Xeon).", "melt, quench and vibrations of the glass with PET-MAD, on its energy's gradient, 6 runs (106 atoms): 2,043 to 2,252 s each on 4 vCPUs (Intel Xeon).", "r²SCAN relaxation of the glass in our DFT code, 6 runs (106 atoms): 168 to 491 s each on 16 vCPUs (AMD EPYC, Intel Xeon).", "levels of the glass in our DFT code, once with HSE06 and twice with dielectric-dependent PBE0, 6 runs (106 atoms): 276 to 435 s each on 16 vCPUs (AMD EPYC)."]}